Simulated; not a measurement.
{"formula": "Y4Co3Ga16", "space_group": "P4/mmm", "property": "Bader charges", "method": {"name": "r²SCAN, with Bader's analysis of the density", "program": "our DFT code", "known_error": "In our tests on over 100 crystals, our DFT code's and VASP's mean charges of an element differed by 0.01 e in the median, and by about 0.3 e at most, in perchlorates, where our DFT code's match a calculation with all the electrons."}, "notes": ["Sites are numbered by element in the order of the structure's list, and are given only where an element's atoms differ by 0.05 e or more.", "A Bader charge is not an oxidation state: in a salt it's usually smaller, and in an alloy it also counts how the atoms share the space.", "Our own script averages the atoms' charges, and gives any maximum of the density on a bond between two like atoms of a non-metal or metalloid to those atoms.", "Electrons between the atoms, as in an electride, count as an atom's unless the density has a maximum there."], "structure": {"cell": {"a": 5.978, "c": 11.015}, "sites": [["Y", "4i", 0, 0.5, 0.1953], ["Co", "1a", 0, 0, 0], ["Co", "2e", 0, 0.5, 0.5], ["Ga", "2g", 0, 0, 0.2194], ["Ga", "2h", 0.5, 0.5, 0.1931], ["Ga", "4j", 0.281, 0.281, 0], ["Ga", "8r", 0.2493, 0.2493, 0.3854]], "relaxed_in": "r²SCAN", "starting_structure": "a calculated one from the Materials Project"}, "values": {"mean_charges_e": {"Y": 1.53, "Co": -0.54, "Ga": -0.28}, "charges_of_unlike_sites_e": {"Co1": -0.48, "Co2": -0.57, "Ga1": -0.48, "Ga2": -0.56, "Ga3": -0.41, "Ga4": -0.1}, "mean_basin_volumes_Å3": {"Y": 15.0, "Co": 14.3, "Ga": 18.2}}, "ground_state": {"method": "r²SCAN", "program": "our DFT code", "energy_above_hull_meV_per_atom": 0, "magnetic_order": "none"}, "run_times": {"this_property": ["Our DFT code, r²SCAN single point with Bader charges (23 atoms, 216 k-points): 33 s on 16 vCPUs (AMD EPYC)."]}}